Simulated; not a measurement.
{"formula": "Ti2Mn3Si", "space_group": "P6_3/mmc", "property": "plasma frequency and Fermi velocity", "method": {"name": "r²SCAN", "program": "The DFT code and BoltzTraP2 26.3.1", "known_error": "In our tests on 28 metals, its plasma frequencies missed the measured ones by 13% in the median and were mostly too high, most of all in the magnets Fe and FeSn, at 1.7 and 2.6 times the measured."}, "notes": ["BoltzTraP2 interpolated the bands from 545 irreducible k-points. The sums over the Fermi surface are at 300 K, without spin–orbit coupling. The plasma frequency is Drude's, unscreened. All electrons are taken to have one mean free path λ, which isn't calculated. Correlations that make electrons heavier are left out.", "These are the figures of the magnetic order that is given, and can change much with that order.", "The remaining notes are on the crystal's structure and ground state.", "r²SCAN can give a metal moments that are too large, or that the real one lacks, and can choose the wrong order."], "caution": "The crystal's structure or ground state is in some doubt; see the notes after the results.", "structure": {"cell": {"a": 4.847, "c": 7.959}, "sites": [["Ti", "4f", "1/3", "2/3", 0.062], ["Mn", "6h", 0.8288, 0.6576, 0.25], ["Si", "2a", 0, 0, 0]], "relaxed_in": "r²SCAN", "starting_structure": "a calculated one, made by putting other elements into a structure from the Materials Project or the Crystallography Open Database and relaxing it with the learned potential PET-OMat"}, "values": {"plasma_frequency_eV": 2.42, "rms_fermi_velocity_1e5_m_per_s": 2.26, "resistivity_times_mean_free_path_1e-16_ohm_m2": 20.1, "lowest_plasma_frequency_eV": 2.3, "highest_plasma_frequency_eV": 2.65, "resistivity_times_mean_free_path_along_best_axis_1e-16_ohm_m2": 17.6, "resistivity_times_mean_free_path_along_worst_axis_1e-16_ohm_m2": 21.6, "spin_polarisation_of_current_percent": 34}, "ground_state": {"method": "r²SCAN", "program": "dft", "energy_above_hull_meV_per_atom": 21, "magnetic_order": "ferrimagnetic", "kind_of_order_is_decided_in_this_method": false}, "notes_on_the_results": {"notes": ["The plasma frequency is 2.30 eV in the ab plane and 2.65 along c, with a root mean square of 2.42.", "The resistivity times λ is 21.6 × 10⁻¹⁶ Ω m² in the ab plane and 17.6 along c, with a harmonic mean of 20.1.", "The mean plasma frequency is 1.98 eV for the majority spin and 1.39 eV for the minority spin, which add in squares. In these sums the two spins have 0.36 and 0.23 states per eV and atom, with root-mean-square velocities of 2.38 and 2.07 × 10⁵ m/s. With one relaxation time, the current's spin polarisation is 34%, in favour of the majority spin.", "The remaining notes are on the crystal's structure and ground state.", "The magnetic order is undecided, since the runs disagree on how the lowest states rank.", "In its magnetic order, a distortion strains the crystal by up to 2.1% and shifts atoms by up to 0.03 Å, which is averaged out in the structure that is given."]}, "run_times": {"this_property": ["r²SCAN single point with band energies, 5 runs (12 atoms, 576 k-points, spin-polarised): from 24 s (bands at 93 k-points) to 43 s (bands at 320 k-points) on 16 vCPUs (AMD EPYC), summing to 2.9 min.", "BoltzTraP2, band interpolation and Boltzmann transport, 3 runs (12 atoms, 19 bands): from 9 s (93 irreducible k-points) to 11 s (545 irreducible k-points) on 4 vCPUs (AMD EPYC), summing to 29 s.", "Together these used 49 vCPU-minutes."]}}